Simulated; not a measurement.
{"formula": "K3ZrIr2O9", "space_group": "P6_3/mmc", "property": "lattice thermal conductivity", "of": {"temperature_K": 600}, "method": {"name": "the phonons' Boltzmann equation with three-phonon, four-phonon and isotope scattering but none by electrons or spins, and wave-like tunnelling between branches, on forces from r²SCAN", "program": "The DFT code, phono3py 4.13 and FourPhonon 1.3, with our own scripts for the force constants", "known_error": "In our test on six metals, against the lattice's part in published calculations that have the electrons' scattering, three came within 15% and three were about 2 to 4 times too high, and four carbides and nitrides that we checked for their high values were 4 to 9 times too high."}, "notes": ["The crystal is taken as perfectly ordered, and any mixing of its elements on one kind of site, as in a solid solution, would usually lower the conductivity, and greatly if their masses differ widely.", "The conductivity is a mean over directions, for the perfect lattice as it is at 0 K, whether or not that survives to this temperature.", "The force constants were fitted to the forces in 22 randomly displaced supercells, without the long-range forces of Born charges, which need a gap.", "In r²SCAN the crystal has no gap, or one of under 0.1 eV. Heat that electrons carry, which is most of a good metal's, is left out, and so is their scattering of phonons. In our test, InAs, InSb and black phosphorus, whose calculated gaps are under 0.1 eV, came within 13% of their measured conductivities. Cu, TiC and θ-TaN came within 15% of the lattice's part in published calculations that have that scattering, but W was 4 times as high. Al was about 2 to 3.5 times as high as published even without it. TiN, HfN, TaC and NbC, which were checked for their high values, were 4 to 9 times as high as published lattice parts.", "The strongest bonds set the cubic forces' share, which says little of a loosely held atom.", "The carriers' medians are weighted by the heat that each mode carries, and that of the free path needn't be the product of the other two. These medians follow whichever modes still carry the heat, so more scattering can raise them.", "Branches are counted from the lowest at each wavevector.", "The phonons' mesh has 147 wavevectors, and a listed mode's share of the heat is that of all its equivalent wavevectors together. The modes nearest Γ also stand for the longer waves that the mesh misses, so their shares, and those of the lowest frequencies, depend on the mesh.", "Tunnelling between branches is in the conductivity, and is left out of the shares of the heat and of the medians.", "An element's sites are numbered in the order in which the structure lists them.", "The heat capacity and the diffusivity too are the vibrations' alone.", "The supercells' electrons are smeared by 0.2 eV, which weakens any anomaly that comes from the Fermi surface.", "Wavevectors q are in the reciprocal axes of the conventional cell.", "The values leave out spin–orbit coupling.", "The remaining notes are on the crystal's structure and ground state.", "Without a U, r²SCAN can turn an insulating oxide or halide with moments into a metal.", "The magnetic orders were compared without spin–orbit coupling, which is strong on Ir, and can change which is lowest.", "r²SCAN can give a metal moments that are too large, or that the real one lacks, and can choose the wrong order."], "caution": "Some of these results are doubtful; see the notes after them.", "structure": {"cell": {"a": 5.77, "c": 14.242}, "sites": [["K", "2b", 0, 0, 0.25], ["K", "4f", "1/3", "2/3", 0.1017], ["Zr", "2a", 0, 0, 0], ["Ir", "4f", "1/3", "2/3", 0.6535], ["O", "6h", 0.5239, 0.0478, 0.25], ["O", "12k", 0.1727, 0.3454, 0.5814]], "relaxed_in": "r²SCAN", "starting_structure": "a guess, made by putting other elements into another crystal's structure, and relaxing or resizing it with learned potentials"}, "values": {"conductivity_W_per_m_K": 2.0, "conductivity_by_axis_W_per_m_K": {"a": 1.9, "b": 1.9, "c": 2.3}, "isotopically_pure_conductivity_W_per_m_K": 2.0, "conductivity_in_100_nm_grains_W_per_m_K": 1.7, "conductivity_by_axis_within_one_100_nm_grain_W_per_m_K": {"a": 1.6, "b": 1.6, "c": 2.0}, "frequency_below_which_heat_is_carried_in_100_nm_grains_cm-1": {"50%": 68, "90%": 204}, "percent_of_heat_by_the_lowest_three_branches_in_100_nm_grains": 52, "lattice_thermal_diffusivity_mm2_per_s": 0.7, "isochoric_heat_capacity_MJ_per_m3_K": 2.85, "heat_carriers": {"median_free_path_nm": 12, "median_speed_km_per_s": 2.8, "median_lifetime_ps": 4.1, "percent_of_heat_capacity_that_carries_half_the_heat": 0.83}, "frequency_below_which_heat_is_carried_cm-1": {"50%": 65, "90%": 180}, "percent_of_heat_by_frequency_cm-1": {"0 to 50": 32, "50 to 100": 50, "100 to 150": 6, "150 to 200": 4, "200 to 250": 3, "250 to 300": 3, "over 300": 3}, "percent_of_heat_by_branch": {"1": 16, "2": 23, "3": 16, "4": 7, "5": 17, "6": 1, "7 to 90": 20}, "modes_that_carry_the_most_heat": [{"branch": 3, "at": "q = (1/7, 0, 0)", "equivalent_wavevectors": 6, "frequency_cm-1": 52, "speed_km_per_s": 5.1, "lifetime_ps": 5.9, "percent_of_heat": 7.6}, {"branch": 2, "at": "q = (1/7, 0, 1/3)", "equivalent_wavevectors": 12, "frequency_cm-1": 38, "speed_km_per_s": 2.9, "lifetime_ps": 10, "percent_of_heat": 7.3}, {"branch": 5, "at": "q = (1/7, 0, 1/3)", "equivalent_wavevectors": 12, "frequency_cm-1": 68, "speed_km_per_s": 5.2, "lifetime_ps": 3.1, "percent_of_heat": 7.0}, {"branch": 2, "at": "q = (1/7, 0, 0)", "equivalent_wavevectors": 6, "frequency_cm-1": 29, "speed_km_per_s": 2.9, "lifetime_ps": 15, "percent_of_heat": 6.1}, {"branch": 5, "at": "q = (0, 0, 1/3)", "equivalent_wavevectors": 2, "frequency_cm-1": 49, "speed_km_per_s": 6.1, "lifetime_ps": 9.2, "percent_of_heat": 5.2}, {"branch": 1, "at": "q = (1/7, 0, 1/3)", "equivalent_wavevectors": 12, "frequency_cm-1": 37, "speed_km_per_s": 3.0, "lifetime_ps": 5.3, "percent_of_heat": 4.0}, {"branch": 1, "at": "q = (1/7, 0, 0)", "equivalent_wavevectors": 6, "frequency_cm-1": 27, "speed_km_per_s": 3.0, "lifetime_ps": 7.3, "percent_of_heat": 3.3}, {"branch": 4, "at": "q = (1/7, 0, 1/3)", "equivalent_wavevectors": 12, "frequency_cm-1": 57, "speed_km_per_s": 3.0, "lifetime_ps": 4.1, "percent_of_heat": 2.2}], "heat_capacity_weighted_anharmonic_linewidth_percent_of_frequency": 4.3, "that_linewidth_without_four_phonon_scattering_percent": 2.8, "cubic_forces_at_classical_thermal_displacements_percent_of_harmonic": 24, "four_phonon_percent_of_heat_carrying_phonons_scattering": 13, "tunnelling_percent_of_conductivity": 21}, "ground_state": {"method": "r²SCAN", "program": "dft", "energy_above_hull_meV_per_atom": 11, "magnetic_order": "antiferromagnetic"}, "notes_on_the_results": {"notes": ["The forces are those of the antiferromagnetic state that was calculated, at 0 K. Its spins then have less symmetry than the crystal, so the fit averages the force constants over their domains, and misses the harmonic forces by 3.8%. Heat that the spins carry is left out, and so is their scattering of phonons. That scattering would lower the lattice's part, above all where the spins are disordered.", "The conductivity would be 15% higher without four-phonon scattering, and unchanged in the relaxation-time approximation.", "Our own correction for the longest sound waves, which phono3py's mesh samples poorly, gives 14% of the conductivity.", "The grains' walls are taken to scatter every phonon. The conductivity in grains includes 0.43 W/(m K) of tunnelling, which was calculated again with the walls' scattering added to the modes' widths. The values by axis within one grain include tunnelling.", "Tunnelling isn't calculated again for the mean values without four-phonon scattering and with one isotope of each element, but is held at 0.43 W/(m K).", "By the fitted force constants, the lowest optical mode at Γ is 57 cm⁻¹, moving the atoms mostly perpendicular to c, with 45% of its kinetic energy on Ir, 28% on O (26% on O2), 17% on Zr and 11% on K (11% on K2); and the lowest mode of the waves that double the cell, at A, is 33 cm⁻¹, moving the atoms mostly perpendicular to c, with 49% of its kinetic energy on Ir, 23% on O (17% on O2), 14% on K (10% on K2) and 13% on Zr. Under 40 cm⁻¹ the fit can be off by tens of cm⁻¹, and can hide a weak instability. A mode can be low because its atoms are heavy, so these shares needn't show which atom is held most loosely.", "At 600 K its phonons are strongly damped. Heat then also shifts their frequencies, which is left out, and can change the value by a third or more.", "A separate calculation of its harmonic spectrum, by frozen waves, found no imaginary mode at its own wavevectors.", "The remaining notes are on the crystal's structure and ground state.", "In its magnetic order, a distortion shifts atoms by up to 0.02 Å, which is averaged out in the structure that is given."]}, "run_times": {"this_property": ["Drawing of randomly displaced supercells: 3 s on 4 vCPUs (AMD EPYC).", "r²SCAN single point, 18 runs (spin-polarised): from 6.0 min (180 atoms, 10 k-points) to 36 min (300 atoms, 2×2×2 k-mesh) on 16 vCPUs (Intel Xeon), summing to 4.7 h.", "r²SCAN single point, 8 runs (spin-polarised): from 7.3 min (300 atoms, 12 k-points) to 15 min (180 atoms, 3×3×3 k-mesh) on 32 vCPUs, summing to 88 min.", "phono3py and FourPhonon, phonon Boltzmann transport with three-phonon scattering and randomly sampled four-phonon processes, after a fit of force constants to given forces (30 atoms, 147 three-phonon q-points): 2.6 min on 16 vCPUs (AMD EPYC).", "Together these used 124 vCPU-hours."]}}